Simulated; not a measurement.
{"formula": "MgFe3Cr8O16", "space_group": "P-4m2", "property": "magnetic ground state among collinear orders", "method": {"name": "r²SCAN+U (U = 2.5 eV on Fe and 1 eV on Cr)", "program": "dft", "known_error": "On oxides and halides with a U in our tests, it told rightly whether a magnet has a net moment or is an antiferromagnet in 158 of 184, missed measured ordered moments by 0.3 μB on average, and gave an order to 10 of 11 that really have none. Its competing phases and elements may have used any of our builds. Put on one zero, their energies agreed within 0.13 meV per atom in nine of ten, but about one magnetic run in fifty ended in another state."}, "notes": ["The moments are spins alone, and a site's is that within a sphere whose radius is about 0.4 of its atom's shortest bond.", "A label such as Fe1 counts that element's sites, in the structure's order.", "In our tests on oxides, the gap in r²SCAN with a U missed measured ones by 0.5 eV on average, and was about as often too wide as too narrow."], "caution": "Some of these results are doubtful; see the notes after them.", "values": {"magnetic_order": "ferrimagnetic", "kind_of_order_is_decided_in_this_method": false, "net_moment_μB_per_formula_unit": 0.0, "site_moments_μB": {"Fe1": 3.32, "Fe2": 3.32, "Cr1": -2.45, "Cr2": [2.45, -2.45], "O3": 0.03, "O4": 0.03}, "list_of_orders": [{"order": "the ground state's order (spins opposed in all of the Cr2–Cr2 pairs at 2.94 Å, none of the Cr1–Cr1 pairs at 2.95 Å, all of the Cr2–Cr2 pairs at 2.96 Å, half at 2.98 Å and all of the Cr1–Fe2 pairs at 3.46 Å)", "energy_meV_per_magnetic_atom": -33}, {"order": "spins opposed in half of the Cr2–Cr2 pairs at 2.94 Å, none of the Cr1–Cr1 pairs at 2.95 Å, half of the Cr2–Cr2 pairs at 2.96 Å, half at 2.98 Å and all of the Cr1–Fe2 pairs at 3.46 Å", "energy_meV_per_magnetic_atom": -32}, {"order": "spins opposed in half of the Cr2–Cr2 pairs at 2.94 Å, half of the Cr1–Cr1 pairs at 2.95 Å, half of the Cr2–Cr2 pairs at 2.96 Å, half at 2.98 Å and 3/4 of the Cr1–Fe2 pairs at 3.46 Å", "energy_meV_per_magnetic_atom": -31}, {"order": "Cr opposed to Fe (spins opposed in none of the Cr2–Cr2 pairs at 2.94 Å, none of the Cr1–Cr1 pairs at 2.95 Å, none of the Cr2–Cr2 pairs at 2.96 Å, none at 2.98 Å and all of the Cr1–Fe2 pairs at 3.46 Å)", "energy_meV_per_magnetic_atom": -31}, {"order": "parallel spins", "energy_meV_per_magnetic_atom": 0}]}, "structure": {"cell": {"a": 5.89, "c": 8.49}, "sites": [["Mg", "1a", 0, 0, 0], ["Fe", "1c", 0.5, 0.5, 0.5], ["Fe", "2g", 0, 0.5, 0.2517], ["Cr", "4j", 0.2498, 0, 0.3735], ["Cr", "4k", 0.249, 0.5, 0.8758], ["O", "4j", 0.227, 0, 0.6088], ["O", "4j", 0.2697, 0, 0.1375], ["O", "4k", 0.227, 0.5, 0.6409], ["O", "4k", 0.2722, 0.5, 0.1101]], "relaxed_in": "r²SCAN+U (U = 2.5 eV on Fe and 1 eV on Cr)", "starting_structure": "a calculated one from the Materials Project"}, "ground_state": {"method": "r²SCAN+U", "program": "dft", "energy_above_hull_meV_per_atom": 0}, "notes_on_the_results": {"notes": ["By their coarse meshes of k-points, the list's energies can be several meV off.", "The magnetic order is undecided, since the states that were compared may fill their orbitals differently. The values are for the one that ends lowest. Spins are opposed in all of the Cr2–Cr2 pairs at 2.93 Å and in none of the Cr1–Cr1 pairs at 2.95 Å.", "This is the lowest state found from 88 collinear starts. The list's distances and energies, per Fe or Cr atom, are from rougher runs with fewer k-points, on the structure relaxed from parallel spins. With the two compared states relaxed and with the full k-points, this state lies 35 meV per Fe or Cr atom below parallel spins. The list leaves out further states, from −31 up.", "This order drops a symmetry axis through the Fe ions, whose partly filled d level can then take a filling of its orbitals that parallel spins may have missed. So its difference from parallel spins may not be a coupling of the spins, and the order is in doubt.", "In its magnetic order, a distortion strains the crystal by up to 0.3% and shifts atoms by up to 0.02 Å, which is averaged out in the structure that is given.", "The electrons with a U may settle in several states, and this is the lowest that a search found in this cell."]}}